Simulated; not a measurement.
{"formula": "ZnAlON", "space_group": "Pca2_1", "property": "second-order optical susceptibility", "method": {"name": "r²SCAN perturbation theory to third order, for the electrons at low frequency with the ions held", "program": "The DFT code for the response for the crystal's structure, with our own scripts for the figures over directions", "known_error": "In our tests on 17 crystals with gaps over 1.5 eV in r²SCAN, a main entry was typically 15% from the one measured with infrared light and at worst 3 times it, in NaNO₂, and small entries were far rougher."}, "notes": ["The response has local fields but no excitons, and keeps r²SCAN's own gap, which is about 1.9 eV on its k-mesh, though a mesh can miss the band edges.", "d is half of χ⁽²⁾, in Voigt's notation with x, y and z along a, b and c. Symmetry, and Kleinman's at low frequency, gives the entries that aren't listed, and all change sign in the inverted crystal.", "A powder's d is Kurtz and Perry's root mean square over orientations, which ignores phase matching. The largest d is a size, without its sign.", "r²SCAN can make the gap of an oxide of Zn far too narrow and the electrons' response too large, as in our tests it made ZnO's d₃₃ three times what Zu et al. (arXiv:2304.14532) measured.", "The remaining notes are on the crystal's structure and ground state.", "The gap in r²SCAN is typically 20 to 30% too narrow, by our tests."], "structure": {"cell": {"a": 5.38, "b": 7.073, "c": 5.049}, "sites": [["Zn", "4a", 0.1588, 0.0651, 0], ["Al", "4a", 0.0774, 0.6168, 0.1065], ["O", "4a", 0.1296, 0.5533, 0.7621], ["N", "4a", 0.0265, 0.1465, 0.6612]], "relaxed_in": "r²SCAN", "starting_structure": "a calculated one from the Open Quantum Materials Database"}, "values": {"powder_d_pm_per_V": 0.79, "largest_d_with_pump_and_harmonic_polarised_alike_pm_per_V": 1.24, "light_polarised_for_that_d": "at θ = 53° from z and φ = 90° from x", "d_pm_per_V": {"d32": -1.02, "d31": -0.39, "d33": -0.29}, "refractive_indices_for_light_polarised": {"along a": 2.105, "along b": 1.942, "along c": 2.122}, "miller_ratio_pm_per_V": 0.023}, "ground_state": {"method": "r²SCAN", "program": "dft", "energy_above_hull_meV_per_atom": 65, "magnetic_order": "none"}, "notes_on_the_results": {"notes": ["Miller's ratio is the powder's d over the cube of the mean linear susceptibility. The run bounds its own numerical error at 0.01 pm/V in an entry of d, which leaves out the errors of the cutoff and the PAW data.", "The structure was relaxed with older ones.", "The remaining notes are on the crystal's structure and ground state.", "The crystal lies 65 meV per atom above another structure of this formula, one from OQMD in space group Pmc2_1."]}, "run_times": {"this_property": ["r²SCAN DFPT Raman tensors and χ⁽²⁾ with their ground state (16 atoms, 100 k-points, further k-points of its own for the field's response): 9.2 min on 16 vCPUs (Intel Xeon)."]}}